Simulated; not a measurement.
{"formula": "Cs", "space_group": "Fm-3m", "property": "relaxed structure and ground state", "method": {"name": "PBE0", "program": "dft", "in_general": "The crystal is relaxed with density functional theory in a plane-wave PAW code, using PBE0, a hybrid functional with a quarter of exact exchange, with spin. DFT starts from a learned potential's guess (PET-MAD or PET-OMat) where that lies near the starting structure, and from the starting structure too where the guess goes far. A few collinear magnetic orders are tried wherever a moment survives, and the relaxation keeps the starting symmetry unless such an order lowers it. All this is at 0 K, for perfectly ordered crystals, without zero-point energy, spin–orbit coupling, a Hubbard U or long-range dispersion forces. Here r²SCAN relaxes each crystal first and searches its magnetic orders. PBE0 then relaxes it again on a coarser k-mesh, and its energy is corrected to the usual mesh by the change that r²SCAN shows between the two. In HSE06, where we tested it, that leaves an error of about 2 meV per atom in an insulator, and up to 20 in a metal. Where both functionals give a crystal no moments and a gap of over 0.15 eV, and r²SCAN shows that the coarser mesh displaces its structure, that is corrected in the same way."}, "notes": ["PBE0 began from r²SCAN's result, and ran on a coarser k-mesh. Its energy is corrected to the usual mesh by the change that r²SCAN shows between the two, which in a metal leaves it uncertain by 5 to 20 meV per atom."], "structure": {"cell": {"a": 7.872}, "sites": [["Cs", "4a", 0, 0, 0]], "relaxed_in": "PBE0", "starting_structure": "a calculated one from the Materials Project", "before_relaxation": {"space_group": "Fm-3m", "cell": {"a": 7.897}, "sites": [["Cs", "4a", 0, 0, 0]]}}, "values": {"volume_Å3_per_atom": 121.93, "density_g_per_cm3": 1.81, "formation_energy_eV_per_atom": -0.006, "band_gap_eV": 0.0, "magnetic_order": "none"}, "notes_on_the_results": {"notes": ["Relaxed Cs: space group Fm-3m, 1 atom in the primitive cell, 121.93 Å³ per atom, 1.81 g/cm³", "Neighbours: Cs has 12 Cs at 5.57 Å [cuboctahedron].", "Formation energy: −0.006 eV per atom, from bcc Cs (space group Im-3m).", "Magnetism: no moments.", "r²SCAN had relaxed the crystal to 124.48 Å³ per atom.", "Band gap (PBE0): none, so it is a metal."]}, "run_times": {"this_calculation": ["r²SCAN single point, 3 runs (1 atom): from 3 s (7×7×7 k-mesh) to 5 s (12×12×12 k-mesh) on 4 vCPUs (AMD EPYC), summing to 12 s.", "r²SCAN relaxation, 2 runs (1 atom): 6 s (9×9×9 k-mesh, 6 steps) and 7 s (12×12×12 k-mesh, 4 steps) on 4 vCPUs (AMD EPYC).", "PBE0 relaxation (1 atom, 7×7×7 k-mesh, 4 steps): 56 s on 16 vCPUs (AMD EPYC).", "Together these used 17 vCPU-minutes."]}}